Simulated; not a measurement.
{"material": "amorphous Hf₇₃Ba₂₇ oxynitride with 49% N", "nominal_atomic_percent": {"Ba": 11.3, "Hf": 30.55, "N": 28.49, "O": 29.66}, "how_its_cells_were_made": "The learned potential PET-MAD-S 1.6 cooled 6 melts of about 98 atoms (starting temperature 4500 K) at 99 to 300 K/ps, with its pressure corrected to DFT's, to 45% of their starting temperature, and then to 300 K in a few ps. VASP, in r²SCAN+rVV10 without spin, then relaxed each glass's atoms and volume at 0 K. Springs kept the hot anions from pairing. So fast a quench leaves more disorder than a real glass has, and the composition may really crystallise or unmix.", "cell": "Number 5 of 6. One cell's values scatter about the glass's.", "atoms_in_the_cell": {"Ba": 11, "Hf": 30, "N": 28, "O": 29}, "structure": {"method": "A learned potential's quench, last relaxed in r²SCAN+rVV10 by our DFT code.", "cubic_cell_side_angstrom": 11.684, "positions_angstrom": {"Ba": [[6.46, 5.85, 6.82], [9.4, 9.38, 10.17], [11.67, 3.72, 8.38], [0.6, 3.96, 3.82], [4.45, 7.5, 2.5], [8.31, 3.95, 11.29], [1.46, 9.87, 4.42], [6.3, 7.01, 10.63], [2.18, 6.43, 10.38], [4.82, 3.05, 9.56], [4.75, 10.34, 10.45]], "Hf": [[3.86, 4.08, 1.08], [3.14, 1.45, 4.04], [11.33, 0.91, 5.41], [9.91, 6.74, 7.62], [1.01, 9.7, 0.52], [10.59, 0.85, 11.32], [2.79, 1.05, 7.53], [3.82, 8.17, 7.25], [9.69, 9.38, 6.0], [10.05, 10.05, 2.66], [11.15, 0.26, 8.34], [0.7, 3.78, 0.44], [9.33, 2.01, 2.44], [5.15, 10.97, 4.84], [9.1, 7.1, 1.04], [7.08, 8.57, 4.67], [8.21, 0.39, 4.76], [1.13, 6.71, 6.18], [8.08, 1.2, 8.33], [6.95, 5.1, 3.24], [0.88, 6.92, 2.09], [5.86, 2.34, 5.66], [8.9, 3.5, 5.72], [10.24, 6.77, 4.08], [5.97, 1.72, 1.91], [3.08, 4.22, 6.46], [2.23, 1.03, 10.85], [6.78, 9.47, 7.74], [0.87, 8.88, 8.42], [6.92, 10.12, 1.61]], "N": [[0.27, 6.99, 8.26], [3.51, 0.67, 9.38], [9.1, 8.51, 3.9], [6.11, 9.69, 3.36], [8.67, 0.09, 2.51], [3.24, 6.31, 6.72], [2.47, 2.98, 7.88], [9.44, 0.37, 9.75], [10.58, 2.55, 0.89], [10.17, 1.53, 7.15], [0.4, 1.12, 10.02], [8.37, 8.13, 7.31], [2.45, 2.88, 11.62], [4.17, 0.97, 5.9], [9.3, 4.89, 7.18], [6.47, 6.71, 4.3], [9.89, 2.16, 4.39], [1.0, 0.21, 6.92], [7.82, 10.4, 5.83], [6.29, 0.99, 4.04], [10.73, 7.51, 5.94], [0.87, 6.77, 4.09], [10.67, 6.27, 1.97], [1.89, 5.07, 1.57], [7.65, 1.8, 6.32], [5.23, 9.28, 6.1], [10.5, 10.89, 4.68], [0.12, 9.05, 2.31]], "O": [[0.17, 4.8, 10.64], [7.63, 5.93, 1.48], [5.46, 7.79, 8.33], [5.04, 3.75, 6.91], [3.54, 11.11, 3.73], [6.03, 0.04, 0.86], [6.99, 3.91, 4.92], [1.17, 1.3, 4.07], [7.64, 3.0, 2.16], [3.07, 3.38, 4.65], [5.57, 2.95, 0.4], [10.79, 9.92, 7.8], [4.33, 5.34, 11.3], [4.06, 2.14, 2.39], [7.01, 9.29, 9.74], [5.12, 4.89, 2.53], [2.86, 8.74, 8.97], [9.01, 6.73, 10.84], [6.7, 11.47, 8.27], [1.85, 8.69, 6.56], [2.17, 8.04, 0.82], [10.9, 10.89, 0.65], [0.42, 9.15, 10.38], [8.73, 9.12, 1.18], [7.41, 2.72, 9.3], [1.0, 4.71, 6.16], [5.83, 8.77, 0.72], [9.25, 5.02, 4.21], [2.36, 11.12, 0.38]]}}, "density": {"method": "The volume that VASP's r²SCAN+rVV10 gave after the learned potential's quench.", "known_error": "It was 4% from the measured density (root mean square) in 45 oxide glasses and dense films.", "g_per_cm3": 8.04}, "thermal_conductivity": {"method": "Calculated by the harmonic theory of Allen and Feldman, in r²SCAN+rVV10 without spin, by our plane-wave PAW DFT code. That relaxed the cell's atoms again at its volume, to 0.003 eV/Å, and found its force constants by perturbation theory, at 500 eV and Γ. They were interpolated to 4×4×4 wavevectors, with the long-ranged forces of the Born charges. A mode's diffusivity sums its couplings to the others by the heat flux, and we gave that sum's delta function a Gaussian's standard deviation of 0.94 meV, which is four spacings of the lower half of the modes. The modes have Bose–Einstein statistics, and the structure is frozen at every temperature. Anharmonicity, the long free paths of sound waves, any electrons' heat and a film's interfaces are left out.", "known_error": "It usually reads low, and it failed its check on films. For about 55 bulk oxide glasses at room temperature, it gave a median 0.8 of the measured value, and 0.65 to 1.1 for eight in ten. About a quarter of those were measured as diffusivities, which we multiplied by our own heat capacities. For 19 oxide and nitride films the median was 0.8 too, but that range was 0.5 to 1.6, and it predicted the changes between one laboratory's films no better than assuming none. In–Zn and In–Ga–Zn oxides read 0.45 to 0.75, and no oxide of Hf or Zr could be checked. Other temperatures are nearly unchecked, and the cold values can be much lower still, as Si₃N₄'s was at 100 K.", "at_300_k_w_per_m_k": 0.58, "along_x_y_and_z_at_300_k_w_per_m_k": [0.604, 0.611, 0.526], "by_temperature_w_per_m_k": {"100 K": 0.341, "150 K": 0.429, "200 K": 0.496, "250 K": 0.545, "300 K": 0.58, "400 K": 0.626, "500 K": 0.651, "600 K": 0.666}}, "dielectric_response": {"method": "Perturbation theory in r²SCAN+rVV10 by our DFT code, on a shifted 2×2×2 mesh, with the ions' part from the harmonic modes at Γ. One soft mode can dominate that part in a cell.", "known_error": "These weren't themselves checked against measurements. In 356 oxide cells both constants were a median 2% above those of a method in VASP, whose static constant erred by about 25% against measured oxides. That one was 1.6 to 1.8 times too high for five of nine films with much La or Zr, and only 0.4 to 0.6 of the four highest measured constants, those of Nb₂O₅, SrTa₂O₆, LaLuO₃ and a bismuth borate.", "electronic_dielectric_constant": 4.97, "static_dielectric_constant": 16.4, "mean_born_charges_e": {"Ba": 2.8, "Hf": 4.22, "N": -3.01, "O": -2.53}}, "notes_on_the_results": {"remarks": ["1 of the 6 melts showed Bragg peaks at first, and ended amorphous only when cooled again, faster."]}, "run_times": ["r²SCAN+rVV10 relaxation, perturbation theory with a field and Allen–Feldman sums in our DFT code (98 atoms): 1,183 s on 16 vCPUs (AMD EPYC)."]}